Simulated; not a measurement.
{"formula": "SrPdRhO6", "space_group": "P312", "property": "band gap and magnetic moments under pressure", "method": {"name": "r²SCAN, from cells of slightly less and more volume with the shape and atoms relaxed, at 0 K", "program": "dft", "known_error": "In our tests of r²SCAN on nine mostly stiff crystals without moments, the gap's dE/d ln V was on average 1.0 eV from the measured one and its dE/dP 7 meV per GPa, though a soft crystal's error per GPa can be many times that, and those tests say nothing of a magnet's slopes."}, "notes": ["The remaining notes are on the crystal's structure and ground state.", "r²SCAN can choose the wrong magnetic order, or give one to a crystal that really has none."], "caution": "Some of these results are doubtful; see the notes after them.", "values": {"gap_slope_with_pressure_meV_per_GPa": 0.9, "gap_slope_with_log_volume_eV": -0.09, "least_direct_gap_slope_with_log_volume_eV": -0.09, "log_moment_slope_with_log_volume": 0.18, "hydrostatic_bulk_modulus_GPa": 94.2}, "structure": {"cell": {"a": 5.173, "c": 5.366}, "sites": [["Sr", "1a", 0, 0, 0], ["Pd", "1d", "1/3", "2/3", 0.5], ["Rh", "1f", "2/3", "1/3", 0.5], ["O", "6l", 0.3755, 0.0073, 0.6998]], "relaxed_in": "r²SCAN", "starting_structure": "a calculated one from the Alexandria database"}, "ground_state": {"method": "r²SCAN", "program": "dft", "energy_above_hull_meV_per_atom": 72, "band_gap_eV": 0.33, "magnetic_order": "antiferromagnetic"}, "notes_on_the_results": {"notes": ["With 1% less and more volume (steps of 0.01 in ln V), and the shape and atoms relaxed, in the same magnetic order, the pressure changes by +0.96 and −0.92 GPa, which is a bulk modulus of 94.2 GPa. Each 1% of volume changes a by 0.17% and c by 0.67%.", "The r²SCAN gap changes by +1 meV when squeezed and by −1 meV when stretched, so dE/d ln V is −0.09 eV and dE/dP is 0.9 meV per GPa.", "The least direct gap changes by +1 meV when squeezed and by −1 meV when stretched, so its dE/d ln V is −0.09 eV and its dE/dP is 0.9 meV per GPa.", "The integral of the spin density's size, which is 0.34 μB per atom, changes by −0.19% when squeezed and by +0.18% when stretched, so d ln m/d ln V is 0.18.", "A slope of under 1 eV in the volume is within the method's error, so even its sign is unsure.", "The remaining notes are on the crystal's structure and ground state.", "Without a U, the gap in r²SCAN of a compound with moments on an open d shell can be several times too narrow.", "The ground state leaves out spin–orbit coupling, which is strong on Rh, and can change or remove the moments, and with them the order and any gap."]}, "run_times": {"this_property": ["r²SCAN relaxation in a fixed cell, 5 runs (18 atoms, 196 k-points, spin-polarised): from 17 s (1 step) to 39 s (4 steps) on 16 vCPUs (Intel Xeon), summing to 2.4 min.", "r²SCAN single point with band energies, 3 runs (18 atoms, 196 k-points, spin-polarised): from 23 s (bands at 33 k-points) to 24 s (bands at 31 k-points) on 16 vCPUs (Intel Xeon), summing to 70 s.", "Together these used 57 vCPU-minutes."]}}